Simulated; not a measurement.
{"material": "amorphous Ge₁₄Ag₁₂Te₅₅Se₁₉", "family": "selector and phase-change alloys", "design": {"base": "Te", "second": "Ge", "second_percent": 14, "third": "Ag", "third_percent": 12, "fourth": "Se", "fourth_percent": 19}, "nominal_atomic_percent": {"Ag": 12.0, "Ge": 14.0, "Se": 19.0, "Te": 55.0}, "method": "One cell of this glass, which learned potentials quenched from the melt and DFT then relaxed. One cell's values scatter about the glass's. The melts were cooled under a load, which was chosen to bring six trial glasses near their measured densities. So fast a quench leaves more disorder than a real glass has, and the composition may really crystallise or unmix. VASP then calculated the cells in r²SCAN+rVV10 at one k-point, without spin. A cell counts as relaxed if no force is over 0.15 eV/Å. A learned potential proposes how the ions follow a strain or a field, and directions in which it slides are pinned. That can leave one cell's modulus a fifth too high. The moduli are Voigt's averages, an upper bound. Neighbours are counted within 0.4 Å of the sum of their covalent radii but not across four-membered rings, and their means are over the atoms. The mean bond length averages each kind of bond's median. The formation energy is from the elements' crystals and molecules, whose runs had their own cutoff and k-meshes, with no correction. The electrons' responses are plain r²SCAN's. The spectrum is of independent electrons on a finer mesh, with the empty bands raised by HSE06's shift. Tauc's line is fitted where α is 100,000 to 400,000 per cm. The index is at 1550 nm, from that spectrum alone. The index leaves out the defects' absorption, below the Tauc gap or under 0.25 eV in r²SCAN. A nearly gapless cell's index can be a fifth from the others'.", "check_against_measurements": {"summary": "Against measurements on chalcogenide films and glasses, this method's mean error, and its root-mean-square error in a change, were: density 3% low and 4% (32 cases, and 1 with no value); Young's modulus 14% low and 20% (32 cases); index 7% high and 11% (18 cases); dielectric constant κ 4% high and 24% (8 cases, and 2 with no value); Tauc gap 22% low and 29% (27 cases). Over amorphous materials of all sorts, they were 1% high and 2% for 50 bond lengths, and 1% high and 13% for 53 coordination numbers. Between like materials the Tauc gap did no better than predicting no change. There were too few cases to judge dielectric constant κ. No formation energy or thermal conductivity was compared.", "properties": {"density": {"bar": "met", "least_change_taken_as_resolved": "10%"}, "Young's modulus": {"bar": "missed, with an error in a change of 20%, against a bar of 13% and 44% for predicting no change", "least_change_taken_as_resolved": "22%"}, "refractive index": {"bar": "missed, with an error in a change of 11%, against a bar of 3.5% and 22% for predicting no change", "least_change_taken_as_resolved": "13%"}, "mean bond length": {"bar": "missed, with an error in a change of 2.7% among films, against a bar of 2% and 22% for predicting no change", "least_change_taken_as_resolved": "4%"}, "mean coordination number": {"bar": "missed, with an error in a change of 13% (15% among films), against a bar of 10% and 69% for predicting no change", "least_change_taken_as_resolved": "17%"}}, "failed": {"Tauc gap, between like materials": "an error in a change of 29%, against a bar of 9% and 24% for predicting no change"}}, "atoms_in_the_cell": {"Ag": 12, "Ge": 14, "Se": 19, "Te": 55}, "density_g_per_cm3": 5.901, "youngs_modulus_gpa": 27.159, "mean_coordination": 3.16, "mean_bond_length_angstrom": 2.755, "formation_energy_ev_per_atom": 0.027, "refractive_index": 4.718, "bulk_modulus_gpa": 23.35, "shear_modulus_gpa": 10.397, "hse06_gap_between_levels_at_gamma_ev": 0.377, "failures": ["It gave no response to a field. Its gap in r²SCAN is under 0.25 eV, which is too narrow for a finite field."], "structure_from_the_learned_potential": {"cubic_cell_side_angstrom": 14.31, "positions_angstrom": {"Ag": [[7.191, 0.997, 7.952], [4.359, 9.93, 9.474], [8.911, 2.85, 12.232], [10.061, 11.985, 12.472], [12.845, 7.376, 0.964], [2.383, 8.85, 3.269], [4.733, 8.747, 14.199], [3.288, 5.073, 11.849], [11.145, 5.106, 9.904], [0.953, 0.497, 7.439], [1.302, 2.412, 9.782], [7.812, 3.859, 1.965]], "Ge": [[7.782, 5.249, 7.546], [5.983, 11.151, 11.422], [0.729, 10.818, 8.507], [3.95, 1.347, 0.925], [12.62, 12.128, 0.646], [8.621, 9.89, 1.878], [3.925, 12.473, 4.031], [13.655, 14.302, 12.596], [1.493, 9.296, 5.679], [12.19, 1.674, 5.311], [5.552, 9.796, 6.534], [9.963, 11.75, 8.674], [12.418, 5.461, 5.351], [2.984, 5.518, 0.949]], "Se": [[2.728, 10.983, 7.132], [4.077, 11.194, 13.178], [13.691, 9.98, 6.757], [2.148, 5.089, 9.484], [7.851, 9.055, 5.841], [11.221, 3.679, 4.352], [11.462, 9.957, 9.1], [9.747, 4.057, 7.841], [0.153, 2.15, 5.555], [2.032, 7.479, 7.189], [4.691, 10.243, 4.135], [11.189, 0.756, 7.34], [7.822, 10.917, 9.302], [1.528, 4.91, 4.132], [6.384, 7.127, 12.249], [3.249, 1.5, 8.247], [13.318, 0.101, 0.66], [2.731, 7.116, 13.571], [3.424, 1.97, 3.336]], "Te": [[12.335, 8.757, 12.74], [1.601, 9.386, 10.599], [13.968, 4.621, 7.236], [7.37, 5.954, 5.055], [0.898, 9.027, 0.915], [4.374, 12.857, 9.523], [8.057, 0.73, 10.567], [5.14, 1.099, 11.514], [12.823, 6.922, 8.619], [1.784, 1.04, 12.304], [10.009, 9.416, 11.269], [7.99, 6.385, 0.802], [3.74, 3.69, 6.985], [0.468, 6.616, 10.688], [6.689, 3.34, 4.406], [11.643, 3.891, 1.216], [6.538, 0.7, 1.399], [6.487, 12.691, 7.252], [2.976, 12.868, 1.614], [1.715, 12.921, 5.38], [13.998, 6.876, 3.823], [7.911, 7.514, 8.792], [12.152, 5.323, 13.167], [10.047, 12.143, 0.973], [4.461, 7.091, 6.507], [5.697, 3.764, 12.206], [9.506, 2.224, 0.61], [8.406, 11.05, 4.35], [3.665, 6.279, 3.379], [0.861, 4.007, 1.205], [5.607, 14.219, 5.038], [6.481, 12.236, 1.08], [8.806, 2.004, 5.972], [7.435, 9.353, 13.08], [5.154, 3.977, 0.636], [2.31, 12.205, 11.5], [10.223, 7.717, 2.228], [10.759, 7.229, 6.208], [11.911, 1.871, 12.042], [13.181, 11.58, 12.465], [14.273, 13.122, 9.335], [7.413, 13.045, 12.738], [13.869, 10.887, 2.568], [6.019, 3.551, 8.541], [6.135, 7.972, 2.181], [8.752, 0.086, 3.803], [10.458, 12.629, 6.245], [0.917, 3.654, 12.764], [11.898, 9.128, 4.297], [5.346, 7.319, 9.765], [12.848, 2.784, 9.596], [11.575, 14.305, 3.454], [9.597, 5.538, 12.134], [10.638, 13.697, 10.314], [1.377, 0.461, 3.129]]}}, "structure_relaxed_by_dft": {"cubic_cell_side_angstrom": 14.499, "positions_angstrom": {"Ag": [[7.26, 1.108, 8.018], [4.401, 10.087, 9.655], [8.676, 2.937, 12.493], [10.237, 12.221, 12.617], [12.829, 8.554, 1.21], [2.43, 8.997, 3.293], [4.703, 8.741, 14.323], [3.579, 5.096, 11.949], [11.414, 5.212, 9.845], [1.078, 0.472, 7.525], [1.249, 2.536, 9.982], [7.864, 3.954, 2.055]], "Ge": [[7.811, 5.352, 7.596], [6.002, 11.187, 11.662], [0.765, 10.907, 8.591], [4.136, 1.337, 1.031], [12.705, 12.283, 0.65], [8.716, 9.86, 1.913], [4.116, 12.569, 4.157], [13.815, 0.064, 12.831], [1.594, 9.43, 5.723], [12.401, 1.626, 5.259], [5.649, 9.934, 6.636], [10.099, 11.916, 8.719], [12.633, 5.453, 5.397], [2.978, 5.52, 1.032]], "Se": [[2.811, 11.107, 7.257], [4.101, 11.162, 13.267], [13.952, 10.121, 6.787], [2.249, 5.279, 9.738], [7.996, 9.158, 6.034], [11.52, 3.666, 4.275], [11.656, 10.196, 9.147], [9.817, 4.147, 7.867], [0.173, 2.096, 5.655], [2.033, 7.565, 7.242], [4.86, 10.317, 4.221], [11.352, 0.819, 7.296], [8.005, 11.139, 9.483], [1.574, 5.086, 4.259], [6.37, 7.407, 12.367], [3.253, 1.53, 8.551], [13.33, 0.103, 0.693], [2.757, 7.042, 13.762], [3.479, 1.961, 3.361]], "Te": [[12.38, 8.847, 12.912], [1.616, 9.536, 10.792], [14.162, 4.486, 7.281], [7.482, 5.969, 5.069], [1.071, 9.254, 0.873], [4.389, 13.007, 9.636], [8.4, 0.751, 10.582], [5.159, 0.692, 11.644], [13.135, 6.985, 8.612], [1.691, 1.28, 12.588], [10.074, 9.63, 11.35], [8.11, 6.454, 0.847], [3.737, 3.732, 7.344], [0.476, 6.816, 10.782], [6.77, 3.363, 4.523], [11.66, 4.119, 1.109], [6.816, 0.63, 1.512], [6.672, 12.892, 7.494], [3.363, 12.951, 1.661], [1.829, 13.084, 5.367], [14.198, 7.046, 4.008], [7.99, 7.585, 8.922], [12.176, 4.984, 12.972], [10.087, 12.171, 0.899], [4.513, 7.248, 6.731], [5.748, 3.488, 12.558], [9.539, 2.353, 0.641], [8.518, 11.033, 4.363], [3.697, 6.422, 3.414], [0.828, 4.102, 1.438], [5.714, 14.38, 5.263], [6.457, 12.411, 0.983], [8.972, 2.143, 6.077], [7.688, 9.482, 13.196], [5.214, 3.99, 0.768], [2.258, 12.447, 11.532], [10.396, 7.726, 2.368], [10.898, 7.194, 6.36], [12.045, 1.949, 12.16], [13.304, 11.611, 12.666], [0.132, 13.277, 9.48], [7.438, 13.465, 12.679], [14.042, 11.037, 2.518], [6.145, 3.65, 8.729], [6.211, 8.111, 2.064], [8.665, 0.002, 4.018], [10.368, 12.947, 6.182], [0.983, 3.869, 13.134], [11.89, 9.101, 4.563], [5.355, 7.504, 9.808], [13.001, 2.788, 9.651], [11.582, 14.454, 3.424], [9.665, 5.478, 11.936], [10.84, 13.873, 10.436], [1.51, 0.339, 3.027]]}}, "run_times": ["melt and quench on the learned potential PET-MAD-S 1.6 (with VASP's single points, to correct its pressure), 6 runs (100 atoms): 5,778 to 9,433 s each on 4 vCPUs (AMD EPYC).", "r²SCAN+rVV10 relaxation in VASP, 6 runs (100 atoms): 686 to 1,480 s each on 16 vCPUs (AMD EPYC, Intel Xeon).", "a step, with no result, 4 runs: 103 to 127 s each on 16 vCPUs (AMD EPYC).", "r²SCAN+rVV10 elastic constants in VASP, 6 runs (100 atoms): 1,266 to 2,014 s each on 16 vCPUs (AMD EPYC).", "HSE06 levels in VASP, 4 runs (100 atoms): 300 to 313 s each on 16 vCPUs (AMD EPYC).", "r²SCAN optical spectrum in VASP, 4 runs (100 atoms): 755 to 1,022 s each on 16 vCPUs (AMD EPYC)."]}